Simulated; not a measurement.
{"property": "core-level binding energies and their shifts (XPS)", "surface": "β-Si₃N₄(10-10) with 4.5 NH₂ and 4.5 NH per nm²", "species": "SiH2Cl2 (dichlorosilane), adsorbed whole. Its Si is bonded to 2 N of the surface.", "structure_from": "r²SCAN+rVV10 in our DFT code relaxed it, after a search with a learned potential. It's the lowest structure found in which the adsorbate stays whole, and its reactions, which may lead lower, weren't searched for. In that functional it lies at -0.91 eV from the clean slab and the free adsorbate.", "series": ["Core levels after adsorption of the chlorosilanes on β-Si₃N₄(10-10) with 4.5 NH₂ and 4.5 NH per nm², changing the number of Cl", "Core levels after adsorption of SiH2Cl2 on NHx-ended silicon nitride, changing its form and face"], "slab": "The slab was cut from the bulk crystal, with six planes of Si. Its lowest layers are held at the bulk's places, and their cut bonds are capped with H. Its top was annealed with the learned potential PET-MAD-S 1.6, and r²SCAN+rVV10 then chose among several forms. Here its cell has 37 Si, 54 N, 32 H and 2 Cl in all, on 1.32 nm², which makes 0.76 of the added species per nm².", "definition": "A binding energy is the energy that takes one electron out of that atom's core shell, with the other electrons relaxed and the nuclei held, as in the main line of an X-ray photoelectron spectrum (XPS). It counts from the clean face's vacuum level, with the substrate's own lines held where they are on the clean face, as spectra are aligned in practice. A measured spectrum counts from the sample's Fermi level, and so lies several eV lower, so it's the distances between the lines here, the substrate's included, that compare with one. A shift is this line less the other, so that a positive one is a higher binding energy. Its initial-state part is the change in the depth of the shell's Kohn–Sham level without a hole, and its final-state part is the rest, which is negative where the hole is better screened. Satellites, multiplets and vibrations are left out.", "method": "Plane-wave PAW DFT in VASP 6.6.1, in r²SCAN, HSE06 and PBEsol, all on that one structure, with a cutoff of 450 eV, real-space projectors, Gaussian smearing of 0.05 eV, the Γ point, and the Coulomb kernel cut off across the vacuum. The PAW files are Si_GW, N_GW, H and Cl_GW. Each energy is the difference of two self-consistent total energies, with and without the hole (ΔSCF). The hole is spherical and has no spin, and the rest of the core is frozen. The runs have no spin. The electron leaves the slab. Our own classical correction turns the thin slab, with a hole in every cell, into a thick solid with one hole. It treats the hole as a charge in a layered dielectric (after Komsa and Pasquarello, Phys. Rev. Lett. 110, 095505, 2013), whose permittivity is the slab's own answer to a field in r²SCAN. With a hole the bands' fillings are held, with few or no empty bands, so VASP's warnings of too few bands and of their order are expected. The energy is minimised until a step gains under 3 meV, or for at most 16 steps (twice, if those still gain over 30), in PBEsol from the ground state's orbitals, and then in each other functional from the last one's. That aims at the state which grows out of the ground state, though where the hole pulls an empty level down, electrons can drift into it. Charges are Bader's, from critic2, and count the hole's own. They're only a rough guide to a shift, since a hole makes its atom's basin swell, and the border between two atoms of one element moves easily. So a species' gain of Bader electrons overstates what the hole draws from the slab, most of all where its atom is bonded to the surface. A bond here is a distance within about 0.4 Å of the sum of two covalent radii.", "scale": "The calculation gives only differences, so each functional is made to match one measured line of each element, which no shift depends on: Si 2p3/2 at 107.1 eV in SiH4 gas (our estimate from the 107.3 eV that Ozaki et al., 2016 give for Si 2p, which we take for the doublet's centre); Cl 2p3/2 at 207.39 eV in HCl gas (as given by Beach, 1985); N 1s at 405.52 eV in NH3 gas (as given by Jana and Herbert, 2023).", "known_errors": "Our lab check was on OH, water and small molecules on oxides, half of them on TiO₂. r²SCAN missed 14 measured shifts between two lines of one element in one sample by 0.30 eV on average, or 11% of their mean size (HSE06 by 0.31 eV and PBEsol by 0.29 eV), and by 1.1 at most, and had the right sign in 14 of the 14 of 0.2 eV or more. It missed 4 distances between lines of unlike elements by 0.34 eV on average, or 0.16% (HSE06 by 0.26 eV and PBEsol by 0.53 eV), and by 0.5 at most. That met our own marks. It had no case like this one, with such a species on this sort of substrate, so these values' errors may be larger. On the molecules by which we chose the PAW files, r²SCAN's shifts differed on average from those of all-electron PySCF, whose whole core relaxes, by 0.18 eV for Si (7%; 6 molecules; 0.11 eV in the final-state part alone), 0.09 eV for Cl (3%; 7 molecules; 0.03 eV in the final-state part alone) and 0.04 eV for N (1%; 8 molecules; 0.02 eV in the final-state part alone). In tests on a few insulators and semiconductors, a line moved by 0.03 eV on average and 0.16 at most with the holes twice as far apart, at the same coverage (21 holes, in PBEsol); by 0.03 eV on average and 0.10 at most with a thicker slab (9 holes, in PBEsol); by 0.01 eV on average and 0.08 at most with a finer k-mesh (15 holes, in PBEsol); by 0.03 eV on average and 0.13 at most with a cutoff of 600 eV and exact projectors (9 holes, in r²SCAN). Between our thin slabs of one compound, the distance of the substrate's own lines from each other varies by up to about 0.4 eV (0.7 in SrTiO₃). No shift of a surface species from a free molecule was checked against measurements, and such a one also has the error of the face's vacuum level. The lines are for this coverage, and include the field of the species in the other cells. In three PBEsol tests outside metals, a quarter of the coverage moved a line by 0.14 to 0.37 eV, or 14 to 27% of the species' change to the vacuum level. A line also depends on its structure: bonds 0.02 Å shorter moved one molecule's Hf 4f by 0.22 eV.", "substrate": {"about": "Its own lines are of a hole on one atom near the clean slab's middle, which is only 4 Å under its outermost atoms, moved by their initial-state shifts to the mean of that element's atoms there.", "binding_energy_eV": {"Si 2p3/2": {"r²SCAN": 105.57, "HSE06": 105.59, "PBEsol": 105.45}, "N 1s": {"r²SCAN": 401.35, "HSE06": 401.4, "PBEsol": 401.47}}, "electronic_permittivity_in_the_slab's_middle_in_r²SCAN": 3.7, "change_of_the_vacuum_level_from_the_clean_face's_in_r²SCAN_eV": 0.89}, "lines": [{"line": "Si 2p3/2", "atom": "Si1", "which_is": "Si in SiH2Cl2, bonded to 2 H and 2 Cl, and to 2 N of the surface", "atoms_like_it_with_itself": 1, "bond_lengths_ang": {"H": [1.45, 1.48], "Cl": [2.25, 2.31], "surface N": [2.02, 2.03]}, "height_over_the_clean_face's_outermost_heavy_atom_ang": 0.7, "binding_energy_eV": {"r²SCAN": 105.38, "HSE06": 105.48, "PBEsol": 105.23}, "shifts": [{"from": "the substrate's own line", "eV": {"r²SCAN": -0.18, "HSE06": -0.11, "PBEsol": -0.22}, "initial-state_part_in_r²SCAN_eV": -0.11, "final-state_part_in_r²SCAN_eV": -0.07}, {"from": "free SiH2Cl2's Si bonded to 2 H and 2 Cl", "eV": {"r²SCAN": -3.46, "HSE06": -3.4, "PBEsol": -3.5}, "initial-state_part_in_r²SCAN_eV": -1.89, "final-state_part_in_r²SCAN_eV": -1.57}], "in_r²SCAN": {"bader_charge_without_and_with_the_hole_e": [2.8, 2.08], "species'_gain_of_bader_electrons_with_the_hole": 0.46, "correction_for_the_hole's_images_already_included_eV": 2.37}}, {"line": "Cl 2p3/2", "atom": "Cl2", "which_is": "Cl in SiH2Cl2, bonded to Si", "atoms_like_it_with_itself": 2, "bond_lengths_ang": {"Si": [2.25]}, "height_over_the_clean_face's_outermost_heavy_atom_ang": 1.2, "binding_energy_eV": {"r²SCAN": 202.2, "HSE06": 202.15, "PBEsol": 202.22}, "shifts": [{"from": "free SiH2Cl2's Cl bonded to Si", "eV": {"r²SCAN": -4.26, "HSE06": -4.29, "PBEsol": -4.24}, "initial-state_part_in_r²SCAN_eV": -2.81, "final-state_part_in_r²SCAN_eV": -1.45}], "in_r²SCAN": {"bader_charge_without_and_with_the_hole_e": [-0.8, 0.0], "species'_gain_of_bader_electrons_with_the_hole": 0.14, "correction_for_the_hole's_images_already_included_eV": 2.45}}, {"line": "N 1s", "atom": "N3", "which_is": "surface N bonded to 2 H and Si, and to Si of the species", "atoms_like_it_with_itself": 2, "bond_lengths_ang": {"H": [1.02, 1.04], "Si": [1.8], "species Si": [2.02]}, "hydrogen_bonds": ["donated to N, 1.97 Å from the H"], "height_over_the_clean_face's_outermost_heavy_atom_ang": 0.0, "binding_energy_eV": {"r²SCAN": 403.41, "HSE06": 403.44, "PBEsol": 403.38}, "shifts": [{"from": "the substrate's own line", "eV": {"r²SCAN": 2.06, "HSE06": 2.04, "PBEsol": 1.91}, "initial-state_part_in_r²SCAN_eV": 1.4, "final-state_part_in_r²SCAN_eV": 0.66}], "in_r²SCAN": {"bader_charge_without_and_with_the_hole_e": [-1.72, -1.49], "correction_for_the_hole's_images_already_included_eV": 2.28}}], "agreement_of_the_functionals": {"shifts_whose_sign_they_agree_on": 4, "shifts_whose_sign_they_disagree_on": 0, "their_mean_span": "0.10 eV, or 4% of the shifts' mean size"}, "clean_face's_top_atoms'_binding_energies_in_r²SCAN_eV": ["N bonded to 2 H and Si, 0.0 Å deep: 402.44", "Si bonded to 4 N, 1.7 Å deep: 105.68", "N bonded to H and 2 Si, 2.2 Å deep: 401.51", "N bonded to 3 Si, 2.4 Å deep: 401.51", "Si bonded to 4 N, 2.9 Å deep: 105.57", "Si bonded to 4 N, 3.2 Å deep: 105.54"], "structure": {"about": "In Å, with z along the outward normal. The atoms with lines are numbered, and the rest of the species and the slab's nearest atoms follow.", "cell_ang": [[11.558, 0.0, 0.0], [-1.572, 11.451, 0.0], [0.0, 0.0, 21.0]], "atoms": ["Si1 0.00 0.00 0.00", "Cl2 -2.19 -0.08 0.51", "N3 -0.17 1.91 -0.65", "H -0.36 -0.45 -1.33", "H 0.40 0.44 1.35", "Cl 0.50 -2.21 0.45", "H 0.49 2.49 -0.13", "H -1.10 2.27 -0.37", "Si -0.05 2.21 -2.42", "H -1.65 -1.88 -1.94", "N 1.91 0.21 -0.66", "Si -0.56 -0.55 -3.54", "N 1.12 -0.85 -3.16", "N -1.61 -1.75 -2.94", "N -1.10 1.07 -3.14", "H 2.43 -0.61 -0.33", "H 2.35 1.00 -0.20", "H 0.42 -3.62 -1.94", "N 1.60 1.90 -2.81", "H -3.60 -0.12 -1.96", "N -2.26 3.82 -0.65", "Si 2.15 0.31 -2.44", "N -0.58 3.80 -2.79", "H 3.38 -2.54 -0.34", "H -1.69 4.46 -0.11", "Si -2.23 4.13 -2.35"]}, "run_times": ["the ground state of a slab in VASP, in PBEsol and then r²SCAN and then HSE06, with its answer to a field (125 atoms): 721 s on 16 vCPUs (AMD EPYC).", "a core hole of a slab in VASP, in PBEsol and then r²SCAN and then HSE06, 3 runs (125 atoms): 355 to 372 s each on 16 vCPUs (Intel Xeon)."]}